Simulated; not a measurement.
{"formula": "ZrSiO4", "space_group": "I4_1/amd", "property": "relaxed structure and ground state", "method": {"name": "SCAN", "program": "VASP 6.6.1", "in_general": "The crystal is relaxed with density functional theory in VASP, a plane-wave PAW code, using SCAN, a meta-GGA functional, with spin. DFT starts from a learned potential's guess (PET-MAD or PET-OMat) where that lies near the starting structure, and from the starting structure too where the guess goes far. A few collinear magnetic orders are tried wherever a moment survives, and the relaxation keeps the starting symmetry unless such an order lowers it. All this is at 0 K, for perfectly ordered crystals, without zero-point energy, spin–orbit coupling, a Hubbard U or long-range dispersion forces. VASP gives the energies, forces and stresses, and our own optimiser moves the atoms and the cell, with the stress corrected for the finite cutoff."}, "structure": {"origin_choice": 2, "cell": {"a": 6.616, "c": 5.982}, "sites": [["Zr", "4a", 0, 0.75, 0.125], ["Si", "4b", 0, 0.25, 0.375], ["O", "16h", 0, 0.066, 0.196]], "relaxed_in": "SCAN", "starting_structure": "a measured one from the Crystallography Open Database", "before_relaxation": {"space_group": "I4_1/amd", "origin_choice": 2, "cell": {"a": 6.614, "c": 5.985}, "sites": [["Zr", "4a", 0, 0.75, 0.125], ["Si", "4b", 0, 0.25, 0.375], ["O", "16h", 0, 0.0658, 0.1954]]}}, "values": {"volume_Å3_per_atom": 10.91, "density_g_per_cm3": 4.65, "formation_energy_eV_per_atom": -3.458, "band_gap_eV": 5.22, "least_direct_gap_eV": 5.45, "magnetic_order": "none"}, "measured": ["Measured at an unlisted temperature: a = 6.604 Å and c = 5.978 Å (Kolesov et al., European Journal of Mineralogy, 2001; COD 9005518). The relaxed volume is 0.4% larger. In the measured cell, the relaxed fractional coordinates put every atom within 0.01 Å of its measured place.", "The calculation began from the structure of COD 9002555 (Finch et al., American Mineralogist 86, 681, 2001)."], "notes_on_the_results": {"notes": ["Relaxed ZrSiO₄: space group I4_1/amd, 12 atoms in the primitive cell, 10.91 Å³ per atom, 4.65 g/cm³", "Neighbours: Zr has 8 O (4 at 2.13 and 4 at 2.27 Å). Si has 4 O at 1.62 Å [SiO₄ tetrahedron, angles 97 to 116°]. O has 1 Si at 1.62 Å and 2 Zr at 2.13 and 2.27 Å. The shortest Zr–Si distance is 2.99 Å, Zr–Zr 3.63 Å and Si–Si 3.63 Å.", "Formation energy: −3.458 eV per atom, from ω-Zr (space group P6/mmm; SCAN puts this form 15 meV per atom lower than hcp Zr), Si (space group Fd-3m) and O₂ molecules.", "Magnetism: no moments survive from a start with parallel spins.", "Band gap (SCAN): 5.22 eV, indirect, from Γ to a point near k = (0.42, 0.39, 0.45). The least direct gap is 5.45 eV, at Γ. Here k is in the reciprocal axes of the conventional cell."]}, "run_times": {"this_calculation": ["VASP, SCAN single point, 2 runs (12 atoms): 2.8 min (192 k-points) and 16 min (32 k-points, spin-polarised, light settings) on 4 vCPUs (AMD EPYC).", "The learned potential PET-OMat, finite-difference Hessian to precondition DFT's relaxation (12 atoms): 8 s on 4 vCPUs (AMD EPYC).", "VASP, SCAN relaxation (12 atoms, 32 k-points, 3 steps): 3.5 min on 4 vCPUs (AMD EPYC).", "VASP, SCAN single point with band energies (12 atoms, 4×4×4 k-mesh, bands at 117 k-points): 10 min on 4 vCPUs (AMD EPYC).", "Together these used 2.2 vCPU-hours."]}}